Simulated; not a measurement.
{"series": "Scattering at Mo(100), with an ordered layer", "what_changes": "the layer", "about": "These values are gathered from the members' own records, and the series may have further members that aren't given here. A pair of members is compared in the methods that have both. The methods disagree on it if two put it in opposite orders, each by more than any stated margin, and it's otherwise too close to tell if one is within that margin. Signs are counted likewise. A percentage is null where the mean size is within the margin. Agreement between methods doesn't show that they're right.", "quantities": [{"quantity": "drift_lost", "methods_and_checks": [{"for": ["flat and bare"], "about": "Plane-wave PAW DFT in the DFT code gave the probabilities with which the face reflects each Bloch state at the Fermi level of a half-infinite crystal into each other one. Boltzmann's equation then gave what that costs a current along the face, with the crystal's own band velocities and one mean free path for all states. Nothing is fitted. Each face is flat, and was relaxed in r²SCAN in its smallest repeat. All methods share those structures. Faces and their endings were chosen by their geometry, and not by their energies. drift_lost is 0 for a face that keeps every electron's velocity along it, and 1 for a diffuse one, and it passes 1 where electrons are turned back. One minus it is the specularity that gives a thick film the same resistivity under Fuchs' boundary condition on this crystal's own Fermi surface. That isn't the one that the free-electron formula would fit, nor the share that keeps its wavevector. The added resistivity times the thickness is for one such face on a film that is much thicker than the mean free path, and doesn't depend on that path. Both are means over the current's directions in the face, unless one is named. A point defect's cross-section is the rise in drift_lost over the flat bare face's, times the area for each defect. The atoms are frozen. Left out are roughness on scales beyond the cell, any conduction by surface states or by a covering layer itself, collisions while an electron lingers at the face, and a thin film's own quantised bands. This method missed its lab check. The main method differed from 14 measured rises in resistivity of thin single-crystal films, of 6 elemental metals, by a factor of 1.8 on average (all too low), with a guessed roughness or cover and the other face diffuse. In the one magnet it was over fourfold too low. It differed from 12 measured effects of covering or roughening a face by a factor of 2.0 on average, and on differences between one metal's covers did hardly better than predicting none. Nearly all of those measurements are from one laboratory. No compound has a firm check. Earlier calculations of scattering at faces missed too. For adsorbates in eight small cells, a cutoff of 570 eV, a thicker slab and a denser self-consistent mesh each moved drift_lost by at most 1.5%, four times the summed k-points by at most 3% (but one bare face's by 7%), and a deeper and finer relaxation by at most 6%. Cells 1.5 times as wide moved it by at most 3% for four rough faces and by +13% for an oxidised one, and raised four lone adsorbates' cross-sections by 0 to 23%. A smearing of 0.2 eV can itself change a face's reflections. Quantum wave packets, in tight-binding models fitted to DFT, were run on wide unrelaxed films 4 to 10 nm thick, with a lifetime of 15 fs. Their rise over the bulk's resistivity was the following multiple of this model's for the same finite film: 1.07 to 1.4 for rough Cu(111) and Cu(100), 1.4 to 1.6 for rough Rh(111), 1.6 to 2.4 for rough Mo(100), 0.8 to 0.9 for flat Cu(111), 1.2 to 1.3 for flat Rh(111), and 1.6 to 1.9 for flat Mo(100). On flat Cu(100) they gave a rise of 2 to 4%, where this model gives under 0.5%."}, {"for": ["an ordered layer of H, with one on each of the face's smallest repeats"], "about": "Plane-wave PAW DFT in the DFT code gave the probabilities with which the face reflects each Bloch state at the Fermi level of a half-infinite crystal into each other one. Boltzmann's equation then gave what that costs a current along the face, with the crystal's own band velocities and one mean free path for all states. Nothing is fitted. Structures were relaxed in r²SCAN (with rVV10 under a sheet), in cells about 1 nm wide, but for steps and ordered layers. A learned potential first relaxed any defects and roughness, and annealed or melted any cover that was laid at random, which may have ordered. All methods share those structures. Faces and their endings were chosen by their geometry, and not by their energies. drift_lost is 0 for a face that keeps every electron's velocity along it, and 1 for a diffuse one, and it passes 1 where electrons are turned back. One minus it is the specularity that gives a thick film the same resistivity under Fuchs' boundary condition on this crystal's own Fermi surface. That isn't the one that the free-electron formula would fit, nor the share that keeps its wavevector. The added resistivity times the thickness is for one such face on a film that is much thicker than the mean free path, and doesn't depend on that path. Both are means over the current's directions in the face, unless one is named. A point defect's cross-section is the rise in drift_lost over the flat bare face's, times the area for each defect. The atoms are frozen. Left out are roughness on scales beyond the cell, any conduction by surface states or by a covering layer itself, collisions while an electron lingers at the face, and a thin film's own quantised bands. This method missed its lab check. The main method differed from 14 measured rises in resistivity of thin single-crystal films, of 6 elemental metals, by a factor of 1.8 on average (all too low), with a guessed roughness or cover and the other face diffuse. In the one magnet it was over fourfold too low. It differed from 12 measured effects of covering or roughening a face by a factor of 2.0 on average, and on differences between one metal's covers did hardly better than predicting none. Nearly all of those measurements are from one laboratory. No compound has a firm check. Earlier calculations of scattering at faces missed too. For adsorbates in eight small cells, a cutoff of 570 eV, a thicker slab and a denser self-consistent mesh each moved drift_lost by at most 1.5%, four times the summed k-points by at most 3% (but one bare face's by 7%), and a deeper and finer relaxation by at most 6%. Cells 1.5 times as wide moved it by at most 3% for four rough faces and by +13% for an oxidised one, and raised four lone adsorbates' cross-sections by 0 to 23%. A smearing of 0.2 eV can itself change a face's reflections. Quantum wave packets, in tight-binding models fitted to DFT, were run on wide unrelaxed films 4 to 10 nm thick, with a lifetime of 15 fs. Their rise over the bulk's resistivity was the following multiple of this model's for the same finite film: 1.07 to 1.4 for rough Cu(111) and Cu(100), 1.4 to 1.6 for rough Rh(111), 1.6 to 2.4 for rough Mo(100), 0.8 to 0.9 for flat Cu(111), 1.2 to 1.3 for flat Rh(111), and 1.6 to 1.9 for flat Mo(100). On flat Cu(100) they gave a rise of 2 to 4%, where this model gives under 0.5%."}], "members": [{"member": "flat and bare", "note": "In this cell the flat bare face is unreconstructed, though in a wider one it reconstructs, and its drift_lost in r²SCAN is then 0.63 at the Fermi level.", "r²SCAN": 0.754, "PBEsol": 0.718, "LAK": 0.78}, {"member": "an ordered layer of H, with one on each of the face's smallest repeats", "note": "It has one in each 9.9 Å². In this cell the flat bare face is unreconstructed, though in a wider one it reconstructs, and its drift_lost in r²SCAN is then 0.63 at the Fermi level. The layer's amount and order were imposed, and its stability wasn't tested. The layer was given the face's own period, so it can change no wavevector along it, as one with a moiré or with disorder could.", "r²SCAN": 0.813, "PBEsol": 0.778, "LAK": 0.835}], "agreement": {"margin": 0.02, "all methods": {"on_each_member's_sign": {"agree": 2, "disagree": 0}, "on_each_pair's_order": {"agree": 1, "disagree": 0}}, "PBEsol against r²SCAN": {"on_each_member's_sign": {"agree": 2, "disagree": 0}, "on_each_pair's_order": {"agree": 1, "disagree": 0}, "mean_difference": -0.0355, "mean_absolute_difference_as_percent_of_the_mean_size": 4.5, "mean_absolute_difference_in_changes_between_members_as_percent_of_their_mean_size": 1.7}, "LAK against r²SCAN": {"on_each_member's_sign": {"agree": 2, "disagree": 0}, "on_each_pair's_order": {"agree": 1, "disagree": 0}, "mean_difference": 0.024, "mean_absolute_difference_as_percent_of_the_mean_size": 3.1, "mean_absolute_difference_in_changes_between_members_as_percent_of_their_mean_size": 6.8}}}]}